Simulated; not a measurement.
{"formula": "HfTiCu", "space_group": "P4/mmm", "property": "plasma frequency and Fermi velocity", "method": {"name": "r²SCAN", "program": "The DFT code and BoltzTraP2 26.3.1", "known_error": "In our tests on 28 metals, its plasma frequencies missed the measured ones by 13% in the median and were mostly too high, most of all in the magnets Fe and FeSn, at 1.7 and 2.6 times the measured."}, "notes": ["BoltzTraP2 interpolated the bands from 462 irreducible k-points. The sums over the Fermi surface are at 300 K, without spin–orbit coupling. The plasma frequency is Drude's, unscreened. All electrons are taken to have one mean free path λ, which isn't calculated. Correlations that make electrons heavier are left out."], "caution": "The crystal's structure or ground state is in some doubt; see the notes after the results.", "values": {"plasma_frequency_eV": 3.1, "rms_fermi_velocity_1e5_m_per_s": 3.44, "resistivity_times_mean_free_path_1e-16_ohm_m2": 19.1, "lowest_plasma_frequency_eV": 2.39, "highest_plasma_frequency_eV": 3.4, "resistivity_times_mean_free_path_along_best_axis_1e-16_ohm_m2": 15.6, "resistivity_times_mean_free_path_along_worst_axis_1e-16_ohm_m2": 35.0}, "structure": {"cell": {"a": 3.065, "c": 10.769}, "sites": [["Hf", "2g", 0, 0, 0.3327], ["Ti", "2h", 0.5, 0.5, 0.1493], ["Cu", "1a", 0, 0, 0], ["Cu", "1d", 0.5, 0.5, 0.5]], "relaxed_in": "r²SCAN", "starting_structure": "a calculated one from the Open Quantum Materials Database"}, "ground_state": {"method": "r²SCAN", "program": "dft", "energy_above_hull_meV_per_atom": 24, "magnetic_order": "none"}, "notes_on_the_results": {"notes": ["The plasma frequency is 3.40 eV in the ab plane and 2.39 along c, with a root mean square of 3.10. On their own k-mesh, these sums have 0.52 states per eV and atom at the Fermi level.", "The resistivity times λ is 15.6 × 10⁻¹⁶ Ω m² in the ab plane and 35.0 along c, with a harmonic mean of 19.1.", "The remaining notes are on the crystal's structure and ground state.", "Another structure of this formula, one from OQMD in space group P4/nmm, lies 13 meV per atom below the crystal."]}, "run_times": {"this_property": ["r²SCAN single point with band energies, 4 runs (6 atoms, 486 k-points): from 29 s (bands at 84 k-points) to 59 s (bands at 320 k-points) on 4 vCPUs (Intel Xeon), summing to 2.7 min.", "r²SCAN single point with band energies (6 atoms, 486 k-points, bands at 462 k-points): 7 s on 16 vCPUs (AMD EPYC).", "BoltzTraP2, band interpolation and Boltzmann transport, 3 runs (6 atoms, 6 bands): from 3 s (84 irreducible k-points) to 5 s (462 irreducible k-points) on 4 vCPUs (AMD EPYC), summing to 11 s.", "Together these used 13 vCPU-minutes."]}}